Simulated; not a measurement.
{"material": "amorphous C₅₈B₄₂ at 1.859 g/cm³", "nominal_atomic_percent": {"B": 42.0, "C": 58.0}, "how_its_cells_were_made": "Learned potentials (NEPs) cooled 6 melts of about 100 atoms (starting temperature 3200 to 3400 K) at 7.2 to 29 K/ps, at the stated density. Of several coolings of each, the amorphous one of lowest energy was annealed by the learned potential PET-MAD. The amorphous ones were 4 from NEP89. VASP, in r²SCAN+rVV10 without spin, then relaxed each glass's atoms at 0 K. Springs hindered gas molecules from forming while it was hot. The density is an input. So fast a quench leaves far more dangling bonds than a real film has, and the composition may really crystallise or unmix.", "cells": 4, "density": {"method": "It's an input.", "g_per_cm3": 1.86}, "pressure": {"method": "The static pressure at that density, in r²SCAN+rVV10 by our DFT code.", "known_error": "It was within 1.5 GPa of VASP's in 19 films. It depends on the quench, and isn't a prediction of a deposited film's stress.", "gpa": -4.8}, "thermal_conductivity": {"method": "Calculated by the harmonic theory of Allen and Feldman, in r²SCAN+rVV10 without spin, by our plane-wave PAW DFT code. That relaxed each cell's atoms again at its volume, to 0.003 eV/Å, and found its force constants by perturbation theory, at 500 eV and the k-point (¼, ¼, ¼). They were interpolated to 4×4×4 wavevectors. The long-ranged forces of the Born charges are left out in every cell, where the filled and empty levels at that k-point, which may be a defect's, lie within 0.5 eV, and the levels there are smeared by 0.05 eV. A mode's diffusivity sums its couplings to the others by the heat flux, and we gave that sum's delta function a Gaussian's standard deviation of 2.3 meV, which is four spacings of the lower half of the modes. The modes have Bose–Einstein statistics, and the structure is frozen at every temperature. Anharmonicity, the long free paths of sound waves, any electrons' heat and a film's interfaces are left out.", "known_error": "It failed its check, and can read far too low. For 17 films of silicon nitride, silicon and carbon at room temperature, it gave a median 0.7 of the measured value, and 0.4 to 1.0 for eight in ten. It told them apart no better than one constant does. Hydrogenated silicon came out at a third of the measured value, and a bulk diamond-like carbon at under a tenth. Three carbon films read 0.8 to 1.5 at room temperature, and 0.4 to 0.9 at 100 K.", "numerical_tests": "In tests on ten networks' cells, more k-points moved the value at 300 K by 1% or less, and the Born charges' forces by up to 3%. Twice the atoms raised silicon's by 11%. VASP's force constants, with our own sum, agreed within about 1% in one cell.", "cautions": ["Some of these results are doubtful; see the notes after them."], "at_300_k_w_per_m_k": 1.57, "its_standard_error_over_the_cells": 0.01, "by_cell_at_300_k_w_per_m_k": {"1": 1.58, "2": 1.54, "3": 1.6, "4": 1.56}, "thermal_diffusivity_at_300_k_mm2_per_s": 0.866, "by_temperature_w_per_m_k": {"100 K": 0.424, "150 K": 0.756, "200 K": 1.07, "250 K": 1.35, "300 K": 1.57, "400 K": 1.89, "500 K": 2.09, "600 K": 2.22}, "notes_on_the_results": {"cautions": ["In every cell, halving or doubling the Gaussian changes the value at 100 K by 12 to 18%."]}}, "minimum_thermal_conductivity": {"method": "Cahill and Pohl's formula, for comparison, with the speeds of sound from Voigt's averages of VASP's r²SCAN+rVV10 elastic constants. For those a learned potential proposed how the ions follow a strain.", "known_error": "For 17 films, the value at 300 K was a median 0.75 of the measured one, and 0.55 to 1.5 for eight in ten. It told them apart no better than one constant does.", "longitudinal_and_transverse_speeds_km_per_s": [11.2, 6.31], "at_300_k_w_per_m_k": 1.7, "at_high_temperature_w_per_m_k": 2.8}, "thermodynamics": {"method": "Our harmonic sums over the same r²SCAN+rVV10 modes of our DFT code, at constant volume.", "known_error": "They weren't checked against measurements. They leave out anharmonicity, expansion, the glass transition and the configurational entropy.", "heat_capacity_j_per_g_k": {"100 K": 0.189, "150 K": 0.382, "200 K": 0.59, "250 K": 0.791, "300 K": 0.975, "400 K": 1.28, "500 K": 1.49, "600 K": 1.65}, "vibrational_entropy_at_300_k_j_per_k_and_mole_of_atoms": 7.52, "zero_point_energy_mev_per_atom": 136.0}, "vibrations": {"method": "Our sums over the same harmonic r²SCAN+rVV10 modes and Allen–Feldman diffusivities of our DFT code, with the cells pooled. A participation ratio is 1 where all atoms share a mode's energy equally.", "known_error": "They weren't checked against measurements. In four cells of various glasses, VASP's wavenumbers agreed within about 5 cm⁻¹ (root mean square). So small a cell describes the lowest band poorly, and overstates a localised mode's participation ratio.", "columns": ["per cent of the modes", "their mean diffusivity in mm²/s", "per cent of the conductivity at 300 K", "their mean participation ratio at Γ"], "by_wavenumber_per_cm": {"0 to 100": [0.9, 2.588, 5.7, 0.18], "100 to 200": [4.7, 1.178, 13.5, 0.43], "200 to 300": [6.6, 1.053, 15.8, 0.49], "300 to 400": [8.1, 0.969, 15.9, 0.5], "400 to 500": [9.5, 0.862, 14.5, 0.49], "500 to 600": [10.3, 0.84, 12.8, 0.51], "600 to 700": [11.0, 0.752, 10.0, 0.52], "700 to 800": [8.9, 0.646, 5.6, 0.48], "800 to 900": [6.3, 0.598, 2.8, 0.41], "900 to 1000": [7.0, 0.46, 1.9, 0.38], "1000 to 1100": [7.4, 0.306, 1.0, 0.32], "1100 to 1200": [7.1, 0.152, 0.4, 0.24], "1200 to 1300": [5.4, 0.091, 0.1, 0.17], "1300 to 1400": [4.5, 0.046, 0.0, 0.09], "1400 to 1500": [1.5, 0.018, 0.0, 0.05], "1500 to 1600": [0.8, 0.006, 0.0, 0.03], "1600 to 1700": [0.1, 0.004, 0.0, 0.03], "1700 to 1800": [0.2, 0.0, 0.0, 0.02]}}, "notes_on_the_results": {"remarks": ["2 of the 6 melts ended with crystallites or stacked layers, and are left out."]}, "run_times": ["r²SCAN+rVV10 relaxation, perturbation theory and Allen–Feldman sums in our DFT code, 4 runs (100 atoms): 354 to 386 s each on 16 vCPUs (AMD EPYC)."]}